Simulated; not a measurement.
{"formula": "NaH3Se2O6", "space_group": "P2_1/c", "property": "an insulator's gap by self-consistent GW, the same whatever the starting functional", "method": {"name": "QSGW, starting from the crystal as relaxed in r²SCAN", "program": "VASP 6.6.1; our DFT code", "as_run": ["QSGW, by VASP on top of our DFT code's G₀W₀, on the structure that r²SCAN relaxed in our DFT code, without spin–orbit coupling or phonons. Starting from HSE06, the levels and orbitals are iterated in both G and the screening."], "by_quantity": ["band gap, least direct gap: QSGW"], "in_general": "Quasiparticle self-consistent GW iterates the levels and orbitals until they reproduce themselves, so it doesn't depend on the starting functional. Its screening lacks the attraction between electrons and holes and is too weak, so its gaps were 0.55 eV wider than measured ones on average over 154 crystals (Großmann and colleagues, 2025). Spin–orbit coupling and phonons, which both narrow gaps, are left out. Our DFT code calculates the first step and VASP the further cycles. Our own scripts extrapolate the first step in plane waves and k-points, add the cycles' change, corrected for their coarse mesh, and interpolate onto denser bands.", "caveats": ["In the real crystal, each H lies in one of two places at random. Here a third of them lie midway between those places, and the rest in one of them."]}, "notes": ["QSGW, by VASP on top of our DFT code's G₀W₀, on the structure that r²SCAN relaxed in our DFT code, without spin–orbit coupling or phonons. Starting from HSE06, the levels and orbitals are iterated in both G and the screening."], "structure": {"cell": {"a": 5.804, "b": 4.853, "c": 11.564, "beta": 118.19}, "sites": [["Na", "2a", 0, 0, 0], ["H", "2b", 0.5, 0, 0], ["H", "4e", 0.2774, 0.0424, 0.6653], ["Se", "4e", 0.3274, 0.6195, 0.832], ["O", "4e", 0.1463, 0.7089, 0.1936], ["O", "4e", 0.332, 0.6741, 0.4531], ["O", "4e", 0.3519, 0.2099, 0.6415]], "relaxed_in": "r²SCAN", "starting_structure": "a calculated one from the Materials Cloud three-dimensional crystals database, as copied in the data set Massive Atomic Diversity"}, "values": {"band_gap_by_QSGW_in_eV": 8.78, "least_direct_gap_by_QSGW_in_eV": 8.91}, "notes_on_the_results": {"notes": ["Band gap by QSGW: 8.78 eV, indirect, from the zone-boundary point k = (0, 0.5, 0.5) to a point near k = (0.5, 0.19, 0). The least direct gap is 8.91 eV, at a point near k = (0.5, 0.24, 0). Here k is in the reciprocal axes of the conventional cell.", "Between the two edge states HSE06 gives a gap of 5.81 eV, one step of GW from it gives 7.78 and QSGW gives 8.78."], "on_the_method": {"caveats": ["The numerical error is about ±0.21 eV, its largest part from interpolating between the mesh's k-points."], "uncertainty_of_the_calculation": {"band gap": "0.21 eV"}}}, "run_times": {"this_calculation": ["Our DFT code, G₀W₀@HSE06 quasiparticle energies with their ground state (24 atoms, 8 k-points, 732 bands, 100 eV screening cutoff): 76 s on 4 vCPUs (AMD EPYC).", "Our DFT code, G₀W₀@HSE06 quasiparticle energies with their ground state (24 atoms, 18 k-points, 732 bands, 100 eV screening cutoff): 29 s on 16 vCPUs (AMD EPYC).", "Our DFT code, G₀W₀@r²SCAN quasiparticle energies with their ground state, 3 runs (24 atoms, 2 k-points): from 14 s (732 bands, 100 eV screening cutoff) to 44 s (1,462 bands, 165 eV screening cutoff) on 4 vCPUs (AMD EPYC), summing to 80 s.", "Our DFT code, G₀W₀@r²SCAN quasiparticle energies with their ground state (24 atoms, 2 k-points, 2,813 bands, 260 eV screening cutoff): 29 s on 16 vCPUs (AMD EPYC).", "Our DFT code, r²SCAN single point with band energies, 2 runs (24 atoms, 36 k-points): 10 s (bands at 7 k-points) and 11 s (bands at 1 k-point) on 4 vCPUs."]}}